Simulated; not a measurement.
{"formula": "NbN", "space_group": "P6_3/mmc", "property": "lattice thermal conductivity", "of": {"temperature_K": 300}, "method": {"name": "harmonic phonons by finite displacements in r²SCAN", "program": "Our DFT code for the forces and phonopy 4.13 for the interpolation, with our own scripts for the force constants and sums", "known_error": "In our tests of r²SCAN, 11 of 136 crystals with a measured structure had an imaginary mode, and in 7 crystals whose lowest mode was at 20i to 73i cm⁻¹, VASP's lay within 9 cm⁻¹ of it."}, "notes": ["The electrons are smeared by 0.15 eV, which weakens any anomaly that comes from the Fermi surface.", "In a metal an imaginary mode can depend on the functional: in our test on a compound without moments, one of about 70i cm⁻¹ in r²SCAN was a real 75 in PBEsol.", "The k-points can move a metal's low modes far: in our tests a denser mesh raised one by half in one metal, and made a large imaginary one real in another."], "caution": "Some of these results are doubtful; see the notes after them.", "structure": {"cell": {"a": 3.047, "c": 10.811}, "sites": [["Nb", "4f", "1/3", "2/3", 0.6203], ["N", "2a", 0, 0, 0], ["N", "2c", "1/3", "2/3", 0.25]], "relaxed_in": "r²SCAN", "starting_structure": "a calculated one from the Materials Project"}, "values": {"conductivity_W_per_m_K": null}, "ground_state": {"method": "r²SCAN", "program": "our DFT code", "energy_above_hull_meV_per_atom": 246, "magnetic_order": "none"}, "notes_on_the_results": {"notes": ["No conductivity was calculated, since the Boltzmann equation needs every phonon to be real.", "The imaginary modes weren't calculated again with more k-points, although too few can make one where the bands are steep.", "There are imaginary modes at 6 of the 8 wavevectors that were calculated. The lowest calculated mode is 203i cm⁻¹ at L. It has 87% of its kinetic energy on Nb and 13% on N, and moves the atoms mostly perpendicular to c. N moves furthest. So the crystal, as calculated, would distort at 0 K, unless zero-point motion prevents it. Heat can make such a structure stable, which harmonic phonons can't show.", "The remaining notes are on the crystal's structure and ground state.", "The crystal lies 246 meV per atom above another structure of this formula, one built by analogy with a form of TaN, in space group P-62m.", "Another structure of this formula, one from the Materials Project in space group P-6m2, lies 240 meV per atom below the crystal."]}, "run_times": {"this_property": ["Our DFT code, r²SCAN single point (8 atoms, 1,536 k-points): 13 s on 4 vCPUs (AMD EPYC).", "Our DFT code, r²SCAN single point, 32 runs: from 24 s (8 atoms, 1,536 k-points) to 2.7 min (32 atoms, 384 k-points) on 16 vCPUs (AMD EPYC), summing to 51 min.", "phonopy, phonon spectrum and thermal properties from given force constants (8 atoms): 2 s on 4 vCPUs (AMD EPYC).", "phonopy, phonon density of states from given force constants (8 atoms): 2 s on 4 vCPUs (AMD EPYC).", "Together these used 13 vCPU-hours."]}}